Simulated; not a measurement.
{"formula": "MnAl2Br2Cl6", "space_group": "C2/m", "property": "orbital make-up of the electronic states", "method": {"name": "r²SCAN+U+rVV10 (U = 1.7 eV on Mn), with Löwdin's projections of the states", "program": "our DFT code", "known_error": "In our tests on eleven compounds of Cr to Ni, VASP's U, which acts on other orbitals than our DFT code's, gave the d states 1 to 9 points more of the valence edge, in one made the lowest empty state another band's, and moved the d states' centre up by up to 0.4 eV and the anion's p down by up to 0.6 in the five where those were compared, while another choice of orbitals often changes a share by 10 to 60% of itself."}, "notes": ["Our DFT code projects the states on free atoms' orbitals, made orthogonal by Löwdin's method, and our own script averages over energy, so counts and shares are approximate.", "A shell's centre is the mean energy of the middle 80% of its filled states, over all its element's atoms, and its marks are the means around their 10% and 90% points. Its count includes its share of the bonds, so a formally empty shell has one too.", "Energies are from the valence-band top, and states are counted down to −12 eV, or −17 for Al 3p, Br 4p and Cl 3p. A shell may have gaps between its marks, so its centre is a mean and needn't be a level. Weight in a distant band can pull a mark far out, and the centre too.", "The U lowers the filled states of the shell that it acts on and raises the empty ones, so these figures depend on its size.", "The shares of the highest filled and the lowest empty state are means over any states that are degenerate with them. Those within 0.3 eV can differ, since a flatter band nearby can outweigh that state.", "The rest of the states lies in shells that aren't named, such as most elements' outer s, or in no orbital, as between the atoms. Most metals' empty p shells aren't projected on, so their neighbours' counts and shares take in part of that weight.", "These states are calculated without spin–orbit coupling, which would split Br 4p.", "The remaining notes are on the crystal's structure and ground state.", "In our tests on five chlorides and bromides, the gap in r²SCAN with a U was up to 1.5 eV too narrow.", "r²SCAN+U+rVV10 can choose the wrong magnetic order, or give one to a crystal that really has none."], "caution": "The crystal's structure or ground state is in some doubt; see the notes after the results.", "structure": {"cell": {"a": 12.827, "b": 7.712, "c": 6.151, "beta": 93.64}, "sites": [["Mn", "2a", 0, 0, 0], ["Al", "4i", 0.1782, 0, 0.6394], ["Br", "4i", 0.1784, 0, 0.2626], ["Cl", "4i", 0.3352, 0, 0.7578], ["Cl", "8j", 0.0876, 0.2161, 0.7572]], "relaxed_in": "r²SCAN+U+rVV10 (U = 1.7 eV on Mn)", "starting_structure": "a calculated one from the Open Quantum Materials Database"}, "values": {"filled_shells": {"Mn 3d": {"electrons_per_atom": 5.2, "centre_eV": -2.81, "lower_mark_eV": -4.0, "upper_mark_eV": -0.7}, "Al 3p": {"electrons_per_atom": 1.5, "centre_eV": null, "lower_mark_eV": null, "upper_mark_eV": -1.9}, "Br 4p": {"electrons_per_atom": 5.4, "centre_eV": -1.58, "lower_mark_eV": -3.8, "upper_mark_eV": -0.4}, "Cl 3p": {"electrons_per_atom": 5.5, "centre_eV": -2.07, "lower_mark_eV": -4.0, "upper_mark_eV": -0.6}}, "shares_within_0.3_eV_of_the_valence_band_top_percent": {"Cl 3p": 45, "Br 4p": 32, "Mn 3d": 21, "the rest": 1}, "shares_within_0.3_eV_of_the_conduction_band_bottom_percent": {"Mn 3d": 89, "Cl 3p": 2, "Al 3p": 1, "Br 4p": 1, "the rest": 7}, "shares_of_the_highest_filled_state_percent": {"Br 4p": 46, "Cl 3p": 33, "Mn 3d": 20, "the rest": 1}, "shares_of_the_lowest_empty_state_percent": {"Mn 3d": 84, "Cl 3p": 3, "Al 3p": 2, "Br 4p": 1, "the rest": 10}}, "ground_state": {"method": "r²SCAN+U+rVV10", "program": "our DFT code", "energy_above_hull_meV_per_atom": 48, "magnetic_order": "antiferromagnetic"}, "notes_on_the_results": {"notes": ["Part of Al 3p lies far down, among the s bands, which pull its lower mark down to −14.7 eV, and can pull its centre too, which comes out at −7.55 eV, so neither is given as a value.", "The remaining notes are on the crystal's structure and ground state.", "The crystal's relaxation moved far from the starting structure."]}, "run_times": {"this_property": ["Our DFT code, r²SCAN+U+rVV10 single point with density of states (22 atoms, 4×4×4 k-mesh, 9×9×9 k-mesh for the density of states, spin-polarised): 9.5 min on 16 vCPUs (Intel Xeon)."]}}